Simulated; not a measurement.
{"formula": "Ti6GaN", "space_group": "R-3", "property": "plasma frequency and Fermi velocity", "method": {"name": "r²SCAN", "program": "The DFT code and BoltzTraP2 26.3.1", "known_error": "In our tests on 28 metals, its plasma frequencies missed the measured ones by 13% in the median and were mostly too high, most of all in the magnets Fe and FeSn, at 1.7 and 2.6 times the measured."}, "notes": ["BoltzTraP2 interpolated the bands from 464 irreducible k-points. The sums over the Fermi surface are at 300 K, without spin–orbit coupling. The plasma frequency is Drude's, unscreened. All electrons are taken to have one mean free path λ, which isn't calculated. Correlations that make electrons heavier are left out.", "These are the figures of the magnetic order that is given, and can change much with that order."], "caution": "The crystal's structure or ground state is in some doubt; see the notes after the results.", "structure": {"cell": {"a": 7.777, "c": 6.963}, "sites": [["Ti", "18f", 0.0837, 0.2527, 0.6596], ["Ga", "3a", 0, 0, 0], ["N", "3b", 0, 0, 0.5]], "relaxed_in": "r²SCAN", "starting_structure": "a calculated one from the Alexandria database"}, "values": {"plasma_frequency_eV": 1.72, "rms_fermi_velocity_1e5_m_per_s": 1.53, "resistivity_times_mean_free_path_1e-16_ohm_m2": 26.9, "lowest_plasma_frequency_eV": 1.66, "highest_plasma_frequency_eV": 1.75, "resistivity_times_mean_free_path_along_best_axis_1e-16_ohm_m2": 26.3, "resistivity_times_mean_free_path_along_worst_axis_1e-16_ohm_m2": 28.1}, "ground_state": {"method": "r²SCAN", "program": "dft", "energy_above_hull_meV_per_atom": 66, "magnetic_order": "antiferromagnetic", "kind_of_order_is_decided_in_this_method": false}, "notes_on_the_results": {"notes": ["The plasma frequency is 1.75 eV in the ab plane and 1.66 along c, with a root mean square of 1.72. On their own k-mesh, these sums have 0.74 states per eV and atom at the Fermi level.", "The resistivity times λ is 26.3 × 10⁻¹⁶ Ω m² in the ab plane and 28.1 along c, with a harmonic mean of 26.9.", "The remaining notes are on the crystal's structure and ground state.", "The magnetic order is undecided, since the lowest states are too close to rank with confidence. DFT often gives a metal weak moments that the real one lacks, so this one's may not be real."]}, "run_times": {"this_property": ["r²SCAN single point with band energies, 5 runs (16 atoms, 400 k-points, spin-polarised): from 22 s (bands at 60 k-points) to 71 s (bands at 464 k-points) on 16 vCPUs (AMD EPYC), summing to 3.8 min.", "BoltzTraP2, band interpolation and Boltzmann transport, 3 runs (16 atoms): from 5 s (18 bands, 60 irreducible k-points) to 6 s (20 bands, 464 irreducible k-points) on 4 vCPUs (Intel Xeon), summing to 16 s.", "Together these used 61 vCPU-minutes."]}}